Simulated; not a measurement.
{"molecule": "NbCl4(SMe)", "what": "How tetrachloro(methanethiolato)niobium ionises, takes up an electron and breaks into ions, in the gas", "formula": "CH3Cl4NbS", "ligands": {"SMe": "methanethiolato"}, "about": "Each species is calculated as one molecule in vacuum, in its lowest form found. Molecules are chosen to fill series, and some have never been made.", "series": ["The ions of NbCl4X, in the gas", "Ions by the loss of Cl from NbCl4X, in the gas", "Ions by the loss of X from NbCl4X, in the gas"], "method": {"program": "PySCF 2.15.1, with density fitting. Our own code converges most of its orbitals, by direct minimisation, moves the atoms, and does some of its sums in a faster order.", "structures": "Relaxed in ωB97X-D3(BJ) and def2-TZVP (def2-SVP on C and H past 12 atoms), with core potentials beyond Kr, and with diffuse s and p functions for an anion. Differences of its forces gave the harmonic vibrations. Hirshfeld's charges and spins rest on spherical, spin-restricted Hartree–Fock atoms in their ground configurations, with fractional fillings.", "search": "A neutral's shapes, conformers and spins were searched with the learned potential OrbMol-v2, and then with DFT. Each ion was relaxed in its likely spins, first in def2-SVP, from the neutral's structure, from forms that the potential proposed and, with up to 8 atoms, from stretched and bent ones. SMe⁺ also started with a hydrogen moved on to the radical's N, O or S. An ion is given in the lowest form that any start reached, even if its bonds changed. Other isomers weren't searched for, and may lie lower.", "energies": "Differences of single points on those structures, with all electrons and scalar relativity (X2C), in x2c-TZVPPall with diffuse s, p and d functions (on H, x2c-TZVPall with a diffuse s). Each electronic state is the lowest found in ωB97X-D3(BJ), and the other methods start from it. Open shells are unrestricted, and so is a singlet where that was found to lower it. The main method is ωB97M-V, whose VV10 term is added after convergence, and B2GP-PLYP is a double hybrid. Each species has the spin that is lowest in ωB97M-V, unless all three other functionals put another lower. PBE0, and r²SCAN more so, tend to spread a hole or an extra electron too widely, which makes such ions too stable. An anion counts only if it holds its electron, in ωB97M-V and at its own structure, since the energy of one that doesn't depends on the basis.", "CCSD(T)": "On BHandHLYP's determinant of the same state, in x2c-QZVPPall with diffuse s to f functions (on H, x2c-TZVPPall with diffuse s and p). The empty orbitals are cut to the natural ones with fillings over about 10⁻⁴, and MP2 adds the rest. The valence is correlated, with the outer core of groups 1 to 12 and the filled d shell of groups 13 and 14. It isn't extrapolated to a complete basis.", "shared_terms": "Every method's value includes the same spin–orbit shift, from two-component X2C with Boettger's screening, in a split-valence basis, with 30% exact and 70% non-collinear Slater exchange, whose spin part is scaled where a transition metal's spin would otherwise change. In tests that scaling itself lowered a state by up to 0.14 eV (2% of an ionisation energy), and which states had it isn't recorded. The shift can also miss much of a degenerate level's lowering, which matters most in small radicals of heavy metals. Adiabatic values and thresholds are for 0 K, with the same unscaled zero-point energies. Vertical ones have none. An affinity is positive where the anion lies below the neutral.", "neutrals_whose_search_was_refined_in_PBE0-D3(BJ)_in_dft": ["NbCl4(SMe)", "NbCl4", "SMe"]}, "checks_against_measurements": ["On 24 measured vertical ionisation energies of transition metals' compounds (d⁰ and d¹⁰ halides and oxides, metallocenes and two carbonyls), ωB97M-V is off by a mean of 0.22 eV (2.3%), which passes the limit of 5% that was set beforehand, as do its trends. It had no case like this one, so this counts as unchecked.", "On 23 measured adiabatic ionisation energies of transition metals' compounds (small oxides, carbonyls, Cp compounds and three monofluorides), ωB97M-V is off by a mean of 0.22 eV (2.9%), which passes the limit of 5% that was set beforehand, as do its trends. It had no case like this one, so this counts as unchecked.", "On 36 measured adiabatic electron affinities of transition metals' compounds (mostly oxides and carbonyls, with only two halides), ωB97M-V is off by a mean of 0.20 eV (9.8%), which passes the limit of 12% that was set beforehand, as do its trends. It had no case like this one, so this counts as unchecked.", "On 14 measured vertical detachment energies (two thirds of them of metal halides' closed-shell anions), ωB97M-V is off by a mean of 0.13 eV (2.7%), but that is too few to judge. It gave no value for 1 more. Its mean signed error is -2.0%, and its largest is 0.22 eV. Its differences between related molecules are 17% off, and 5 of the 5 that are clearly not zero have the right sign. The other methods' mean errors are PBE0-D3(BJ) 11.1% on 14, r²SCAN-D4 15.0% on 14, B2GP-PLYP-D3(BJ) 5.4% on 14, CCSD(T) 1.2% on 14.", "On 16 measured thresholds of dissociative ionisation (of halomethanes, three hydrides and three carbonyls), ωB97M-V is off by a mean of 0.25 eV (2.1%), which passes the limit of 3% that was set beforehand, as do its trends. It had no case like this one, so this counts as unchecked.", "Vertical affinities and the other thresholds have no check of their own."], "check_of_the_search": "120 of these molecules, of up to 25 atoms, were drawn at random and calculated again from other starts, with twice the search. Of 63 main-group ones, 59 kept their ionisation energies and adiabatic affinity within 0.05 eV (about 0.5% of an ionisation energy), and in 1 a value changed by over 0.2 eV or only one search found the ion. Of 57 with a transition metal, 54 kept their ionisation energies and adiabatic affinity within 0.05 eV (about 0.5% of an ionisation energy), and in none a value changed by over 0.2 eV or only one search found the ion.", "check_in_a_second_code": "Psi4 1.11 repeated ωB97M-V's single points for 56 small molecules drawn at random, from its own first guess and with no search for the electronic state. Of 99 adiabatic ionisation energies and affinities, 88 agree within 0.02 eV (about 0.2% of an ionisation energy, or 1% of an affinity), and 9 differ by over 0.1 eV. In 8 of those Psi4's total energies are the higher, as they would be if it stopped in a higher state. The median difference is 0.3 meV. ", "doubts": ["Some of these results are doubtful; see the notes after them."], "ionisation": {"vertical_ionisation_energy": {"eV": {"ωB97M-V": 9.71, "PBE0-D3(BJ)": 9.57, "r²SCAN-D4": 9.49, "B2GP-PLYP-D3(BJ)": 9.68, "CCSD(T)": 9.79}, "agreement": "They agree on its sign, and span 0.30 eV (3% of ωB97M-V's).", "of_which_eV": {"spin–orbit": 0.0}}, "adiabatic_ionisation_energy": {"eV": {"ωB97M-V": 8.79, "PBE0-D3(BJ)": 8.71, "r²SCAN-D4": 8.7, "B2GP-PLYP-D3(BJ)": 8.79, "CCSD(T)": 8.88}, "agreement": "They agree on its sign, and span 0.18 eV (2% of ωB97M-V's).", "of_which_eV": {"zero-point": -0.03, "spin–orbit": 0.0}}, "the_ion's_relaxation_from_the_neutral's_structure_in_ωB97M-V_eV": -0.89, "the_orbital_that_is_emptied_in_ωB97M-V": {"percent_on": {"S 3p": 74, "Cl 3p": 12, "Nb 4d": 7, "H 1s": 4}, "rms_radius_Å": 1.8, "without_that_electron_it_is_a": "doublet"}}, "attachment": {"vertical_electron_affinity": {"eV": {"ωB97M-V": 2.84, "PBE0-D3(BJ)": 2.64, "r²SCAN-D4": 2.41, "B2GP-PLYP-D3(BJ)": 2.5, "CCSD(T)": 2.65}, "agreement": "They agree on its sign, and span 0.43 eV (15% of ωB97M-V's).", "of_which_eV": {"spin–orbit": 0.0}}, "adiabatic_electron_affinity": {"eV": {"ωB97M-V": 3.25, "PBE0-D3(BJ)": 3.01, "r²SCAN-D4": 2.85, "B2GP-PLYP-D3(BJ)": 2.9, "CCSD(T)": 3.06}, "agreement": "They agree on its sign, and span 0.40 eV (12% of ωB97M-V's).", "of_which_eV": {"zero-point": 0.03, "spin–orbit": 0.0}}, "anion's_vertical_detachment_energy": {"eV": {"ωB97M-V": 3.45, "PBE0-D3(BJ)": 3.22, "r²SCAN-D4": 2.96, "B2GP-PLYP-D3(BJ)": 3.06, "CCSD(T)": 3.23}, "agreement": "They agree on its sign, and span 0.49 eV (14% of ωB97M-V's).", "of_which_eV": {"spin–orbit": 0.0}}, "the_ion's_relaxation_from_the_neutral's_structure_in_ωB97M-V_eV": -0.38, "the_extra_electron's_orbital_in_the_relaxed_anion_in_ωB97M-V": {"percent_on": {"Nb 4d": 70, "Cl 3p": 21, "beyond the free atoms' filled and partly filled shells": 6}, "rms_radius_Å": 1.7, "without_that_electron_it_is_a": "singlet"}}, "breaking": {"a_threshold_is": "The least energy that an electron has to bring, for two parts at rest in their lowest forms. An ion can appear later than that, since no barrier or rate of breaking is calculated, and attachment happens only at the molecule's resonances, which aren't calculated either. A negative threshold means that the step gives out energy. To break a bond into neutrals or an ion pair, an electron usually has to excite the molecule first, which can take several eV more than the energy given. Only the breaks that are listed were calculated, and another, such as one within a ligand or the loss of H2 or HX, may need less.", "breaks": [{"parts": [{"species": "NbCl3(SMe)", "name": "trichloro(methanethiolato)niobium", "spins": {"NbCl3(SMe)": "doublet", "NbCl3(SMe)⁺": "singlet", "NbCl3(SMe)⁻": "triplet"}, "in_ωB97M-V_eV": {"adiabatic ionisation energy": 7.61, "adiabatic electron affinity": 2.25}}, {"species": "Cl", "name": "chlorine atom", "spins": {"Cl": "doublet", "Cl⁺": "triplet", "Cl⁻": "singlet"}, "in_ωB97M-V_eV": {"adiabatic ionisation energy": 12.99, "adiabatic electron affinity": 3.59}}], "thresholds": [{"bond dissociation energy at 0 K": "NbCl4(SMe) → NbCl3(SMe) + Cl", "eV": {"ωB97M-V": 2.8, "PBE0-D3(BJ)": 2.91, "r²SCAN-D4": 3.11, "B2GP-PLYP-D3(BJ)": 3.06, "CCSD(T)": 2.95}, "agreement": "They agree on its sign, and span 0.31 eV (11% of ωB97M-V's).", "of_which_eV": {"zero-point": -0.07, "spin–orbit": -0.04}}, {"dissociative ionisation": "e⁻ + NbCl4(SMe) → NbCl3(SMe)⁺ + Cl + 2 e⁻", "eV": {"ωB97M-V": 10.41, "PBE0-D3(BJ)": 10.4, "r²SCAN-D4": 10.45, "B2GP-PLYP-D3(BJ)": 10.38, "CCSD(T)": 10.41}, "agreement": "They agree on its sign, and span 0.07 eV (1% of ωB97M-V's).", "of_which_eV": {"zero-point": -0.04, "spin–orbit": -0.04}, "dissociation_energy_of_NbCl4(SMe)⁺_into_these_in_ωB97M-V_eV": 1.62}, {"dissociative ionisation": "e⁻ + NbCl4(SMe) → NbCl3(SMe) + Cl⁺ + 2 e⁻", "eV": {"ωB97M-V": 15.78, "PBE0-D3(BJ)": 15.89, "r²SCAN-D4": 16.14, "B2GP-PLYP-D3(BJ)": 15.95, "CCSD(T)": 15.85}, "agreement": "They agree on its sign, and span 0.36 eV (2% of ωB97M-V's).", "of_which_eV": {"zero-point": -0.07, "spin–orbit": -0.01}, "dissociation_energy_of_NbCl4(SMe)⁺_into_these_in_ωB97M-V_eV": 7.0}, {"dissociative attachment": "e⁻ + NbCl4(SMe) → NbCl3(SMe)⁻ + Cl", "eV": {"ωB97M-V": 0.54, "PBE0-D3(BJ)": 0.82, "r²SCAN-D4": 1.14, "B2GP-PLYP-D3(BJ)": 1.06, "CCSD(T)": 0.85}, "agreement": "They agree on its sign, and span 0.60 eV (111% of ωB97M-V's).", "of_which_eV": {"zero-point": -0.1, "spin–orbit": -0.04}, "dissociation_energy_of_NbCl4(SMe)⁻_into_these_in_ωB97M-V_eV": 3.79}, {"dissociative attachment": "e⁻ + NbCl4(SMe) → NbCl3(SMe) + Cl⁻", "eV": {"ωB97M-V": -0.79, "PBE0-D3(BJ)": -0.61, "r²SCAN-D4": -0.46, "B2GP-PLYP-D3(BJ)": -0.45, "CCSD(T)": -0.57}, "agreement": "They agree on its sign, and span 0.34 eV (43% of ωB97M-V's).", "of_which_eV": {"zero-point": -0.07, "spin–orbit": 0.0}, "dissociation_energy_of_NbCl4(SMe)⁻_into_these_in_ωB97M-V_eV": 2.46}, {"ion pair": "e⁻ + NbCl4(SMe) → NbCl3(SMe)⁺ + Cl⁻ + e⁻", "eV": {"ωB97M-V": 6.82, "PBE0-D3(BJ)": 6.88, "r²SCAN-D4": 6.88, "B2GP-PLYP-D3(BJ)": 6.87, "CCSD(T)": 6.89}, "agreement": "They agree on its sign, and span 0.07 eV (1% of ωB97M-V's).", "of_which_eV": {"zero-point": -0.04, "spin–orbit": 0.0}}]}, {"parts": [{"species": "NbCl4", "name": "niobium tetrachloride", "spins": {"NbCl4": "doublet", "NbCl4⁺": "singlet", "NbCl4⁻": "triplet"}, "in_ωB97M-V_eV": {"adiabatic ionisation energy": 7.92, "adiabatic electron affinity": 2.69}}, {"species": "SMe", "name": "methanethiyl radical", "spins": {"SMe": "doublet", "SMe⁺": "singlet", "SMe⁻": "singlet"}, "in_ωB97M-V_eV": {"adiabatic ionisation energy, to SMe⁺ (rearranged)": 7.86, "adiabatic electron affinity": 1.8}, "notes": ["SMe⁺ has 1 stretched or broken C–H bond (2.25 Å) and 1 new S–H contact at a bonding distance (1.35 Å).", "In the search's def2-SVP, the lowest form with the neutral's bonds is a triplet 1.2 eV higher, which may not be a minimum."]}], "thresholds": [{"bond dissociation energy at 0 K": "NbCl4(SMe) → NbCl4 + SMe", "eV": {"ωB97M-V": 1.89, "PBE0-D3(BJ)": 2.06, "r²SCAN-D4": 2.21, "B2GP-PLYP-D3(BJ)": 2.3, "CCSD(T)": 2.16}, "agreement": "They agree on its sign, and span 0.41 eV (22% of ωB97M-V's).", "of_which_eV": {"zero-point": -0.13, "spin–orbit": -0.01}}, {"dissociative ionisation": "e⁻ + NbCl4(SMe) → NbCl4⁺ + SMe + 2 e⁻", "eV": {"ωB97M-V": 9.81, "PBE0-D3(BJ)": 9.83, "r²SCAN-D4": 9.79, "B2GP-PLYP-D3(BJ)": 9.92, "CCSD(T)": 9.9}, "agreement": "They agree on its sign, and span 0.13 eV (1% of ωB97M-V's).", "of_which_eV": {"zero-point": -0.1, "spin–orbit": -0.01}, "dissociation_energy_of_NbCl4(SMe)⁺_into_these_in_ωB97M-V_eV": 1.02}, {"dissociative ionisation": "e⁻ + NbCl4(SMe) → NbCl4 + SMe⁺ (rearranged) + 2 e⁻", "eV": {"ωB97M-V": 9.74, "PBE0-D3(BJ)": 10.06, "r²SCAN-D4": 10.19, "B2GP-PLYP-D3(BJ)": 10.2, "CCSD(T)": 10.04}, "agreement": "They agree on its sign, and span 0.46 eV (5% of ωB97M-V's).", "of_which_eV": {"zero-point": -0.14, "spin–orbit": 0.0}, "dissociation_energy_of_NbCl4(SMe)⁺_into_these_in_ωB97M-V_eV": 0.96}, {"dissociative attachment": "e⁻ + NbCl4(SMe) → NbCl4⁻ + SMe", "eV": {"ωB97M-V": -0.81, "PBE0-D3(BJ)": -0.49, "r²SCAN-D4": -0.22, "B2GP-PLYP-D3(BJ)": -0.2, "CCSD(T)": -0.42}, "agreement": "They agree on its sign, and span 0.61 eV (75% of ωB97M-V's).", "of_which_eV": {"zero-point": -0.15, "spin–orbit": -0.01}, "dissociation_energy_of_NbCl4(SMe)⁻_into_these_in_ωB97M-V_eV": 2.44}, {"dissociative attachment": "e⁻ + NbCl4(SMe) → NbCl4 + SMe⁻", "eV": {"ωB97M-V": 0.09, "PBE0-D3(BJ)": 0.37, "r²SCAN-D4": 0.51, "B2GP-PLYP-D3(BJ)": 0.57, "CCSD(T)": 0.36}, "agreement": "They agree on its sign, and span 0.48 eV (533% of ωB97M-V's).", "of_which_eV": {"zero-point": -0.11, "spin–orbit": 0.0}, "dissociation_energy_of_NbCl4(SMe)⁻_into_these_in_ωB97M-V_eV": 3.34}, {"ion pair": "e⁻ + NbCl4(SMe) → NbCl4⁻ + SMe⁺ (rearranged) + e⁻", "eV": {"ωB97M-V": 7.05, "PBE0-D3(BJ)": 7.52, "r²SCAN-D4": 7.77, "B2GP-PLYP-D3(BJ)": 7.7, "CCSD(T)": 7.46}, "agreement": "They agree on its sign, and span 0.72 eV (10% of ωB97M-V's).", "of_which_eV": {"zero-point": -0.16, "spin–orbit": 0.0}}]}], "notes": ["In ωB97M-V the lowest dissociative ionisation here is e⁻ + NbCl4(SMe) → NbCl4 + SMe⁺ (rearranged) + 2 e⁻, at 9.74 eV. Another is lower in PBE0-D3(BJ), r²SCAN-D4, B2GP-PLYP-D3(BJ) and CCSD(T).", "Of the thresholds given, the lowest whose ion keeps its own bonds is e⁻ + NbCl4(SMe) → NbCl4⁺ + SMe + 2 e⁻, at 9.81 eV.", "In ωB97M-V the lowest dissociative attachment here is e⁻ + NbCl4(SMe) → NbCl4⁻ + SMe, at -0.81 eV. Another is lower in PBE0-D3(BJ), r²SCAN-D4, B2GP-PLYP-D3(BJ) and CCSD(T)."]}, "structures": [{"species": "NbCl4(SMe)", "spin": "singlet", "in_ωB97X-D3(BJ)": {"parts": [{"part": "Nb", "count": 1, "Hirshfeld_charge_e": 0.69}, {"part": "Cl", "count": 2, "distances_Å": {"Nb–Cl": 2.302}, "Hirshfeld_charge_e": -0.16}, {"part": "Cl", "count": 2, "distances_Å": {"Nb–Cl": 2.264}, "Hirshfeld_charge_e": -0.15}, {"part": "SMe", "count": 1, "distances_Å": {"Nb–S": 2.327}, "Hirshfeld_charge_e": -0.06}], "angles_degrees": {"Cl–Nb–Cl": [92, 93, 121, 170], "Cl–Nb–S": [81, 88, 119, 120]}, "zero_point_energy_eV": 1.242, "atoms_Å": "Nb 0.000 0.000 0.000; Cl 0.739 1.374 -1.693; Cl 0.891 1.333 1.598; Cl -1.118 -1.301 1.531; Cl 1.156 -1.766 -0.821; C -2.283 1.527 -2.126; S -2.177 0.388 -0.724; H -1.869 2.497 -1.863; H -1.764 1.121 -2.991; H -3.347 1.626 -2.345"}}, {"species": "NbCl4(SMe)⁺", "spin": "doublet", "⟨S²⟩_in_ωB97M-V": 0.75, "starts_relaxed": {"by the learned potential": 23, "by DFT": 2}, "in_ωB97X-D3(BJ)": {"parts": [{"part": "Nb", "count": 1, "Hirshfeld_charge_e": 0.77, "Hirshfeld_spin": 0.01}, {"part": "Cl", "count": 3, "distances_Å": {"Nb–Cl": 2.224}, "Hirshfeld_charge_e": -0.03, "Hirshfeld_spin": 0.02}, {"part": "Cl", "count": 1, "distances_Å": {"Nb–Cl": 2.213}, "Hirshfeld_charge_e": -0.01, "Hirshfeld_spin": 0.01}, {"part": "SMe", "count": 1, "distances_Å": {"Nb–S": 2.667}, "Hirshfeld_charge_e": 0.33, "Hirshfeld_spin": 0.94}], "angles_degrees": {"Cl–Nb–Cl": [98, 99, 117, 118, 119], "Cl–Nb–S": [81, 83, 178]}, "zero_point_energy_eV": 1.21, "atoms_Å": "Nb 0.000 0.000 0.000; Cl 0.164 -0.261 -2.203; Cl 0.020 2.064 0.837; Cl -1.115 -1.548 1.120; Cl 2.071 -0.571 0.555; C -2.366 2.045 -1.822; S -2.486 0.742 -0.617; H -1.484 2.665 -1.658; H -2.282 1.558 -2.801; H -3.280 2.637 -1.799"}}, {"species": "NbCl4(SMe)⁻", "spin": "doublet", "⟨S²⟩_in_ωB97M-V": 0.75, "starts_relaxed": {"by the learned potential": 23, "by DFT": 3}, "in_ωB97X-D3(BJ)": {"parts": [{"part": "Nb", "count": 1, "Hirshfeld_charge_e": 0.53, "Hirshfeld_spin": 0.8}, {"part": "Cl", "count": 1, "distances_Å": {"Nb–Cl": 2.415}, "Hirshfeld_charge_e": -0.35, "Hirshfeld_spin": 0.07}, {"part": "Cl", "count": 2, "distances_Å": {"Nb–Cl": 2.333}, "Hirshfeld_charge_e": -0.29, "Hirshfeld_spin": 0.01}, {"part": "Cl", "count": 1, "distances_Å": {"Nb–Cl": 2.402}, "Hirshfeld_charge_e": -0.36, "Hirshfeld_spin": 0.07}, {"part": "SMe", "count": 1, "distances_Å": {"Nb–S": 2.322}, "Hirshfeld_charge_e": -0.25, "Hirshfeld_spin": 0.05}], "angles_degrees": {"Cl–Nb–Cl": [90, 91, 130, 180], "Cl–Nb–S": [86, 93, 115]}, "zero_point_energy_eV": 1.209, "atoms_Å": "Nb 0.000 0.000 0.000; Cl 0.941 1.426 -1.707; Cl 0.798 1.459 1.637; Cl -0.953 -1.415 1.691; Cl 1.025 -1.843 -0.996; C -2.244 1.504 -2.114; S -2.185 0.390 -0.682; H -1.799 2.467 -1.870; H -1.703 1.076 -2.956; H -3.295 1.638 -2.379"}}], "notes_on_the_results": {"doubts": ["ωB97M-V is 0.41 eV from CCSD(T) for e⁻ + NbCl4(SMe) → NbCl4⁻ + SMe⁺ (rearranged) + e⁻ (and over 0.35 eV for 1 more threshold), so the main value is unsure.", "CCSD(T) is unsure, since its triples move it by 0.81 eV for e⁻ + NbCl4(SMe) → NbCl4⁻ + SMe (and over 0.6 eV for 2 more thresholds)."]}, "run_times": ["ωB97X-D3(BJ) relaxations of a neutral species, with its vibrations, and its single points in four functionals and with spin–orbit coupling, and its ions at that structure, its Hartree–Fock orbitals and its dipole in small fields, in PySCF, 3 runs (5 to 10 atoms): 630 to 1,477 s each on 8 vCPUs (AMD EPYC).", "CCSD(T) in a quadruple-zeta basis, in PySCF, 12 runs (9 to 10 atoms): 459 to 14,352 s each on 32 vCPUs (AMD EPYC, Intel Xeon).", "search over the ions' shapes, conformers and spins, with the learned potential OrbMol-v2, 4 runs (5 to 10 atoms): 20 to 52 s each on 4 vCPUs (AMD EPYC).", "ωB97X-D3(BJ) relaxations of a cation, with its vibrations, and its single points in four functionals and with spin–orbit coupling, in PySCF, 3 runs (5 to 10 atoms): 437 to 1,488 s each on 8 vCPUs (AMD EPYC).", "ωB97X-D3(BJ) relaxations of an anion, with its vibrations, and its single points in four functionals and with spin–orbit coupling, in PySCF, 3 runs (5 to 10 atoms): 1,121 to 2,417 s each on 8 vCPUs (AMD EPYC).", "search over shapes, conformers and spins, with the learned potential OrbMol-v2 (9 atoms): 19 s on 4 vCPUs (AMD EPYC).", "ωB97X-D3(BJ) relaxations of a neutral species, with its vibrations, and its single points in four functionals and with spin–orbit coupling, and its ions at that structure, its Hartree–Fock orbitals and its dipole in small fields, in PySCF, 2 runs (1 to 5 atoms): 20 to 114 s each on 4 vCPUs (AMD EPYC).", "CCSD(T) in a quadruple-zeta basis, in PySCF, 6 runs (1 to 5 atoms): 6 to 41 s each on 4 vCPUs (AMD EPYC).", "ωB97X-D3(BJ) relaxations of a cation, with its vibrations, and its single points in four functionals and with spin–orbit coupling, in PySCF, 2 runs (1 to 5 atoms): 14 to 112 s each on 4 vCPUs (AMD EPYC).", "ωB97X-D3(BJ) relaxations of an anion, with its vibrations, and its single points in four functionals and with spin–orbit coupling, in PySCF, 2 runs (1 to 5 atoms): 13 to 72 s each on 4 vCPUs (AMD EPYC).", "CCSD(T) in a quadruple-zeta basis, in PySCF, 6 runs (5 atoms): 268 to 3,658 s each on 16 vCPUs (AMD EPYC, Intel Xeon)."]}